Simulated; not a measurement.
{"step": "Hf(MeCp)2* → Hf(MeCp)* + (MeCp)*", "abbreviations": {"MeCp": "methylcyclopentadienyl, C6H7"}, "face": "HfSi(210)", "about": "Part of a network of reactions for the thermal atomic layer deposition of HfSi on itself. The slab was cut from the crystal at rev-vdW-DF2's lattice (a = 6.878, b = 3.778, c = 5.234 Å), and is 6.0 Å thick, with its lowest 42% of atoms held and Si outermost. In rev-vdW-DF2 it had the lowest surface energy of 39 endings of 9 low-index faces that aren't polar, each in its smallest cell, at chemical potentials midway between those of the film's equilibria with its two neighbouring solids. In rev-vdW-DF2's tests of this slab with Cl, CO and an adatom, a finer k-mesh than the energies' moved an energy of adsorption by up to 0.004 eV (0.2%), a wider cell (where the site was the same) by 0.009 eV (0.5%), and more held layers by 0.07 eV (4.1%), where the percentages are of those energies' mean size.", "method": "Plane-wave PAW DFT in our DFT code. rev-vdW-DF2 made the structures and vibrations, from starts that learned potentials proposed, and r²SCAN+rVV10, optB88-vdW and RPBE are single points on those structures. optB88-vdW is close kin to rev-vdW-DF2, so their agreement shows little, and RPBE has no dispersion, so it binds large fragments too weakly. A star marks what is adsorbed. Each fragment is alone in its cell on a clean face, where a film that grows is crowded and rough. Energies are electronic, with no zero-point energy unless they say so. The slab is Hf48Si48, with its lowest 40 atoms held, in a cell of 2.14 nm² by 25 Å, with a dipole correction. Its k-mesh is 2×2 shifted for structures and 2×2 shifted for energies, which are extrapolated from a Gaussian smearing of 0.2 eV. Each energy had a search for lower electronic states. rev-vdW-DF2's also tested for a magnet, and the other methods have spin only where it found one. Wavenumbers are with the slab held still, so by the reduced mass the stretch of a bond to one of its atoms is too low, by up to about half where that atom is much the lighter. Reactants and products are each at their lowest found, and apart, from runs that aren't among those timed here. Atoms count as bonded within 1.22 times the sum of their covalent radii plus 0.1 Å, and hollows of different stacking aren't told apart.", "search": "The learned potential PET-MAD began 32 scans, and refined the lowest, which it also tried at 24 other places. Another learned potential climbed from 32 copies of the lowest tops. DFT tried 4 of the lowest paths, and a lower one may exist. Moves between sites and conformers are taken to be faster than the step. One calculator jumped between all these structures, which is the likely cause of any warning on its trajectory's energy.", "known_errors": ["Against 15 barriers of small molecules on Ru, Rh, Ir and NiAl, derived from measurements (three are those of functionals that match molecular beams, one of them RPBE), the mean absolute error was 0.41 eV (46% of the mean size) in rev-vdW-DF2, 0.50 (55%) in r²SCAN+rVV10, 0.35 (39%) in optB88-vdW and 0.16 (18%) in RPBE. On average rev-vdW-DF2 put the 7 from the gas 0.56 eV (77%) too low, the 5 splittings on the surface 0.29 eV (31%) too low and the 3 recombinations 0.28 eV (22%) too high. In rev-vdW-DF2, 29 differences between them of over 0.2 eV (0.87 on average) were 58% off, and 86% had the right sign. So rev-vdW-DF2 missed our pass mark (0.2 eV and 25%, with differences under 50% off and 85% right in sign). RPBE met it. Trends between faces are barely tested. No measured case had a halogen, a precursor or a large ligand, or was on Mo or a silicide.", "In all 26 whole reactions that were checked against tabulated enthalpies (of metal halides, carbonyls and RuO₄), all four methods put the way from the gaseous precursor to the film too far uphill, by a mean 1.6 to 1.9 eV a molecule (47% to 57% of the mean size). Their spread doesn't show this error, and how it's shared among the steps is unknown.", "A random 162 steps were searched again on PET-MAD alone, about three times as hard and from another seed. In rev-vdW-DF2 its top was over 0.1 eV lower (about 14% of a typical barrier) in 24, and that much higher in 11. Only 10 of the lower ones were converged saddles that lead to the products, and those were at most 0.5 eV lower.", "As a test of the program alone, VASP made r²SCAN+rVV10 single points on the same structures for 1099 steps of smaller fragments without spin. Its barriers differed from our DFT code's by a mean 0.004 eV (0.6% of their mean size), and by at most 0.03."], "outcome": "The top is a saddle that was converged on DFT's forces, with a negative curvature along its mode. DFT relaxations from its two sides gave the structures before and after it. Those could stop at 0.05 eV/Å, so either may be a shelf and no true minimum.", "top_above_the_reactants_eV": {"rev-vdW-DF2": 0.79, "r²SCAN+rVV10": 0.83, "optB88-vdW": 0.7, "RPBE": 0.5, "range": "0.33 eV, 47% of their mean size (0.13 eV without RPBE)"}, "reaction_energy_eV": {"rev-vdW-DF2": -0.14, "r²SCAN+rVV10": -0.01, "optB88-vdW": -0.18, "RPBE": -0.5, "range": "0.49 eV, 236% of their mean size (0.17 eV without RPBE)", "signs": "too near zero to tell"}, "rates": {"about": "By transition-state theory, at kT/h over the highest in free energy of the top and the two sides, with no tunnelling, diffusion or count of equivalent paths. Where two fragments meet, a constant is per site, and is to be multiplied by both coverages. The adsorbate's atoms vibrate harmonically on a rigid slab, with imaginary modes and those under 50 cm⁻¹ raised to that, which understates the entropy of what is loosely bound.", "°C": [200, 300, 400], "forward": {"rev-vdW-DF2_zero_point_change_to_the_top_eV": 0.02, "rev-vdW-DF2_prefactor_over_the_top_at_300_°C_per_s": "1.5e+13", "log10_rate_constant_per_s": {"rev-vdW-DF2": [4.5, 6.0, 7.1], "r²SCAN+rVV10": [4.1, 5.7, 6.8], "optB88-vdW": [5.4, 6.8, 7.8], "RPBE": [7.6, 8.6, 9.3], "range": [3.5, 2.9, 2.5], "range_without_RPBE": [1.3, 1.1, 1.0]}}, "backward": {"rev-vdW-DF2_zero_point_change_to_the_top_eV": -0.01, "rev-vdW-DF2_prefactor_over_the_top_at_300_°C_per_s": "7.0e+11", "log10_rate_constant_per_s": {"rev-vdW-DF2": [1.9, 3.7, 4.9], "r²SCAN+rVV10": [3.0, 4.5, 5.6], "optB88-vdW": [2.6, 4.2, 5.3], "RPBE": [1.3, 3.1, 4.4], "range": [1.7, 1.4, 1.2], "range_without_RPBE": [1.1, 0.8, 0.7]}}}, "in_rev-vdW-DF2": {"apart": {"Hf(MeCp)2*": "Hf to 3 Hf and 2 Si; C to 1 Hf (×3); H to 1 Hf (×2)", "Hf(MeCp)*": "Hf to 4 Hf and 2 Si", "(MeCp)*": "C to 1 Hf (×5)"}, "along_the_path": {"before": {"eV_against_the_top_on_the_structures_mesh": -0.19, "parting_Hf1–C26_Å": 2.61, "bonded": "Hf to 3 Hf and 1 Si; C to 1 Hf (×6); H to 1 Hf"}, "top": {"eV_against_the_top_on_the_structures_mesh": 0.0, "parting_Hf1–C26_Å": 3.28, "bonded": "Hf to 2 Hf and 3 Si; C to 1 Hf (×5)"}, "after": {"eV_against_the_top_on_the_structures_mesh": -0.83, "parting_Hf1–C26_Å": 5.32, "bonded": "Hf to 4 Hf and 2 Si; C to 1 Hf (×5)"}}, "at_the_top": {"bonds_to_the_slab_Å": {"Hf1–Hf(s)": [2.83, 3.07], "Hf1–Si(s)": [2.84, 3.0, 3.15], "C19–Hf(s)": [2.58], "C20–Hf(s)": [2.56], "C22–Hf(s)": [2.53], "C24–Hf(s)": [2.51], "C26–Hf(s)": [2.52]}, "own_bonds_Å": {"Hf1–C6": 2.49, "C2–C6": 1.5, "Hf1–C7": 2.43, "C6–C7": 1.44, "Hf1–C9": 2.49, "C7–C9": 1.43, "Hf1–C11": 2.51, "C9–C11": 1.41, "Hf1–C13": 2.49, "C6–C13": 1.43, "C11–C13": 1.43, "C15–C19": 1.5, "C19–C20": 1.43, "C20–C22": 1.42, "C22–C24": 1.42, "C19–C26": 1.42, "C24–C26": 1.43}, "bader_charge_e": 0.09, "bader_charges_e": {"Hf1": 1.27, "C2": 0.04, "C6": -0.13, "C7": -0.25, "C9": -0.15, "C11": -0.16, "C13": -0.18, "C15": 0.03, "C19": -0.11, "C20": -0.15, "C22": -0.14, "C24": -0.16, "C26": -0.19}, "work_function_eV": {"clean": 4.4, "with_it": 3.82}, "d_band_centre_of_the_bonded_atoms_when_clean_eV": 1.4, "moment_of_the_cell_μB": 0.33, "largest_move_of_a_slab_atom_Å": 0.7, "wavenumbers_cm-1": "39i 43 52 58 62 75 85 105 119 136 167 171 184 250 266 275 279 317 320 329 333 579 584 586 588 618 624 767 775 784 791 819 829 832 840 867 878 911 923 960 965 976 999 1008 1010 1027 1034 1060 1064 1194 1198 1216 1227 1323 1335 1358 1364 1375 1379 1385 1391 1422 1436 1438 1443 1457 1465 2919 2930 2970 2981 2992 3004 3021 3028 3113 3121 3126 3137 3141 3149", "structure_Å": "Hf1 0.00 0.00 1.59; C2 2.62 -1.14 3.73; H3 3.18 -1.42 2.83; H4 2.13 -2.03 4.13; H5 3.36 -0.80 4.49; C6 1.65 -0.04 3.45; C7 1.90 1.11 2.62; H8 2.86 1.35 2.16; C9 0.81 2.03 2.79; H10 0.71 3.00 2.31; C11 -0.14 1.43 3.65; H12 -1.10 1.85 3.94; C13 0.37 0.16 4.05; H14 -0.12 -0.53 4.74; C15 -2.77 -3.26 2.98; H16 -2.87 -3.22 4.08; H17 -3.60 -3.86 2.59; H18 -2.89 -2.23 2.60; C19 -1.44 -3.83 2.61; C20 -1.11 -5.20 2.41; H21 -1.82 -6.02 2.39; C22 0.30 -5.33 2.30; H23 0.84 -6.26 2.17; C24 0.87 -4.04 2.43; H25 1.93 -3.80 2.44; C26 -0.20 -3.11 2.61; H27 -0.11 -2.08 2.94; Si(s) -0.01 1.91 -0.73; Hf(s) -0.89 -0.67 -1.00; Hf(s) 2.27 0.64 -0.37; Si(s) 1.36 -1.91 -0.01; Si(s) -2.28 1.62 0.14; Hf(s) -0.40 -4.01 0.26"}}, "notes": ["Whatever has over nine atoms other than H is in a wider cell than the rest. Each energy is taken against its own cell's clean slab."], "run_times": ["a search for a fragment's poses with the learned potential PET-MAD (123 atoms): 1,433 s on 16 vCPUs (AMD EPYC).", "a search for a step's saddles with the learned potential PET-MAD (123 atoms): 4,625 s on 16 vCPUs (Intel Xeon).", "rev-vdW-DF2 search for a saddle and its ends in our DFT code, with the learned potential PET-MAD choosing the steps, 2 runs (123 atoms): 6,150 to 9,866 s each on 16 vCPUs (AMD EPYC, Intel Xeon).", "rev-vdW-DF2 relaxation of a slab in our DFT code (96 atoms): 89 s on 16 vCPUs (AMD EPYC).", "rev-vdW-DF2 single point on a slab in our DFT code, with a search for lower electronic states, 3 runs (96 to 123 atoms): 130 to 1,540 s each on 16 vCPUs (AMD EPYC, Intel Xeon).", "r²SCAN+rVV10 single point on a slab in our DFT code, with a search for lower electronic states, 2 runs (96 to 123 atoms): 327 to 1,680 s each on 16 vCPUs (Intel Xeon).", "optB88-vdW single point on a slab in our DFT code, with a search for lower electronic states, 2 runs (96 to 123 atoms): 138 to 1,000 s each on 16 vCPUs (AMD EPYC, Intel Xeon).", "RPBE single point on a slab in our DFT code, with a search for lower electronic states, 2 runs (96 to 123 atoms): 66 to 717 s each on 16 vCPUs (AMD EPYC, Intel Xeon).", "searches for saddles and their ends with a learned potential, and not DFT (123 atoms): 35 s on one shared H100.", "rev-vdW-DF2 force constants of an adsorbate by finite differences in our DFT code, 5 runs (123 atoms): 3,736 to 9,564 s each on 16 vCPUs (AMD EPYC, Intel Xeon)."]}